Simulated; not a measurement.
{"formula": "SiTeI", "space_group": "C2/m", "property": "relaxed structure and formation energy", "method": {"name": "r²SCAN+rVV10", "program": "our DFT code", "known_error": "On crystals of molecules or chains in our tests, it missed measured formation enthalpies by 0.07 eV per atom and volumes by 3% on average. Its competing phases and elements may have used any of our builds. Put on one zero, their energies agreed within 0.13 meV per atom in nine of ten, but about one magnetic run in fifty ended in another state."}, "notes": ["The values with spin–orbit coupling rest on a further run, with no atom moved. All the others leave it out. In our tests on six compounds, our DFT code and VASP differed by 0.01 eV per atom on average in the coupling's effect on the formation energy.", "The hull is built from a list of measured and predicted phases of these elements, in the same method. Most of those were relaxed by a learned potential and then loosely by DFT, which in a few left the potential's cell as it was.", "Our list of phases has no other structure of this formula, so none was compared.", "The gap in r²SCAN+rVV10 is typically 20 to 30% too narrow, by our tests."], "caution": "Some of these results are doubtful; see the notes after them.", "values": {"formation_energy_eV_per_atom": -0.203, "energy_above_hull_meV_per_atom": 25, "cohesive_energy_eV_per_atom": 3.13, "band_gap_eV": 1.41, "gap_is_direct": true, "least_direct_gap_eV": 1.41, "density_g_per_cm3": 4.43, "volume_Å3_per_atom": 35.32, "magnetic_order": "none", "formation_energy_with_spin_orbit_eV_per_atom": -0.193, "band_gap_with_spin_orbit_eV": 1.35, "least_direct_gap_with_spin_orbit_eV": 1.35, "dimensions_of_bonding": 1, "is_polar": false, "nearest_neighbours_Å": {"Si–Si": 2.34, "Si–I": 2.44, "Si–Te": 2.54}, "neighbours": {"Si": "1 Si at 2.34 Å, 1 I at 2.44 Å and 2 Te at 2.54 Å [SiITe₂, with angles of 101 and 114°]", "Te": "2 Si at 2.54 Å (101° apart)", "I": "1 Si at 2.44 Å"}, "lowest_mixture_of_other_formulas": [{"formula": "Si2Te3", "space_group": "P1", "share_of_atoms": 0.556, "formation_energy_eV_per_atom": -0.097, "structure_is_from": "our own calculations"}, {"formula": "SiI3", "space_group": "R-3", "share_of_atoms": 0.444, "formation_energy_eV_per_atom": -0.393, "structure_is_from": "the Materials Project"}], "energy_above_that_mixture_meV_per_atom": 25}, "structure": {"cell": {"a": 15.062, "b": 3.91, "c": 7.976, "beta": 115.53}, "sites": [["Si", "4i", 0.0244, 0, 0.1603], ["Te", "4i", 0.3612, 0, 0.692], ["I", "4i", 0.1238, 0, 0.7873]], "relaxed_in": "r²SCAN+rVV10", "before_relaxation": {"source": "a calculated one from the Alexandria database", "space_group": "C2/m", "cell": {"a": 15.618, "b": 3.947, "c": 9.999, "beta": 124.06}, "sites": [["Si", "4i", 0.0398, 0, 0.141], ["Te", "4i", 0.3352, 0, 0.7268], ["I", "4i", 0.0975, 0, 0.8089]]}}, "notes_on_the_results": {"notes": ["DFT reaches this structure both by itself and after a learned potential has taken the relaxation's first steps. No distortion of lower symmetry was looked for, except any that an order of spins or orbitals brings, so the crystal may be unstable against one.", "The crystal's relaxation moved far from the starting structure.", "Through its 2 Te and 1 I, Si shares corners with 2 Si (Si–Te–Si 101°).", "The strongest bonds, judged by their lengths, form chains, and the shortest contact between those is Te–Te at 3.95 Å.", "The formation energy is relative to diamond Si, trigonal Te and solid I₂.", "No moments survive from a start with parallel spins.", "The band gap is direct, at the zone-boundary point k = (0, 0, 0.5). Here k is in the reciprocal axes of the conventional cell."]}, "run_times": {"relaxation_and_ground_state": ["The learned potential PET-MAD, first guess at the structure, which DFT may not use (6 atoms): 11 s on 4 vCPUs (AMD EPYC).", "Our DFT code, r²SCAN+rVV10 single point, 3 runs (6 atoms): from 9 s (36 k-points) to 13 s (40 k-points, spin-polarised) on 4 vCPUs (Intel Xeon), summing to 35 s.", "Our DFT code, r²SCAN+rVV10 relaxation, 4 runs (6 atoms): from 9 s (36 k-points, 2 steps) to 24 s (24 k-points, 8 steps) on 4 vCPUs (Intel Xeon), summing to 69 s.", "Our DFT code, r²SCAN+rVV10 relaxation (6 atoms, 200 k-points, 7 steps): 21 s on 16 vCPUs (Intel Xeon).", "Our DFT code, r²SCAN+rVV10 single point with band energies, 2 runs (6 atoms, 48 k-points): 9 s (bands at 5 k-points) and 18 s (bands at 87 k-points) on 4 vCPUs (Intel Xeon).", "Our DFT code, r²SCAN+rVV10+SOC single point with band energies (6 atoms, 36 k-points, bands at 11 k-points): 9 s on 16 vCPUs (Intel Xeon).", "Together these used 17 vCPU-minutes."]}}